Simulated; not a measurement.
{"formula": "Ba9La3Mg5Nb7O36", "space_group": "Pmm2", "property": "effective masses", "method": {"name": "r²SCAN without spin–orbit coupling or phonons, as the bare bands' conductivity masses, averaged over each edge's carriers at 300 K", "program": "The DFT code and BoltzTraP2 26.3.1", "known_error": "We have no test on bands as narrow as its holes', whose masses depend strongly on the functional, and whose real carriers often hop as small polarons, while in our tests the electrons' masses of 12 semiconductors were 8% off HSE06's."}, "notes": ["A carrier's mass is the harmonic mean over directions.", "The distance to the next band is the least at one k-point, among the states within 0.1 eV of the edge.", "Values are capped at 50 mₑ. A heavier mass is only rough, and the interpolation's noise can make it far too light.", "The calculated cell is nearly 6 copies of a smaller one. That folds the bands, so the next band can be the same one, brought from another wavevector.", "The remaining notes are on the crystal's structure and ground state.", "In a wide-gap oxide of Ti, V, Nb, Ta, Mo or W, the gap in r²SCAN is typically 0 to 15% below the measured edge of absorption, by our tests."], "values": {"electron_mass_mₑ": 1.4, "electron_masses_by_direction_mₑ": {"along a": 0.51, "along b": 4.7, "along c": "over 50"}, "electron_density_of_states_mass_mₑ": 2.5, "effective_density_of_conduction_states_at_300_K_per_cm3": 9.8e+19, "distance_to_the_next_conduction_band_eV": 0.08, "hole_mass_mₑ": 4.5, "hole_masses_by_direction_mₑ": {"along c": 2.0, "along a": 7.0, "along b": 37}, "hole_density_of_states_mass_mₑ": 8.1, "effective_density_of_valence_states_at_300_K_per_cm3": 5.7e+20, "distance_to_the_next_valence_band_eV": 0.0}, "structure": {"cell": {"a": 5.739, "b": 17.239, "c": 8.179}, "sites": [["Ba", "1a", 0, 0, 0.005], ["Ba", "1a", 0, 0, 0.4915], ["Ba", "1d", 0.5, 0.5, 0.0001], ["Ba", "2g", 0, 0.3372, 0.5004], ["Ba", "2h", 0.5, 0.1706, 0.49], ["Ba", "2h", 0.5, 0.1705, 0.0042], ["La", "1d", 0.5, 0.5, 0.5386], ["La", "2g", 0, 0.3297, 0.0346], ["Mg", "1b", 0, 0.5, 0.2473], ["Mg", "2g", 0, 0.1654, 0.2507], ["Mg", "2h", 0.5, 0.3347, 0.7507], ["Nb", "1b", 0, 0.5, 0.7508], ["Nb", "1c", 0.5, 0, 0.2438], ["Nb", "1c", 0.5, 0, 0.7456], ["Nb", "2g", 0, 0.1748, 0.7492], ["Nb", "2h", 0.5, 0.3374, 0.247], ["O", "1b", 0, 0.5, 0.4989], ["O", "1b", 0, 0.5, 0.9861], ["O", "1c", 0.5, 0, 0.5054], ["O", "1c", 0.5, 0, 0.9986], ["O", "2g", 0, 0.1648, 0.5111], ["O", "2g", 0, 0.1699, 0.9907], ["O", "2h", 0.5, 0.334, 1.0008], ["O", "2h", 0.5, 0.3412, 0.4863], ["O", "4i", 0.246, 0.4134, 0.2316], ["O", "4i", 0.2435, 0.2494, 0.7501], ["O", "4i", 0.2473, 0.2558, 0.2378], ["O", "4i", 0.255, 0.0814, 0.7524], ["O", "4i", 0.2522, 0.4213, 0.7356], ["O", "4i", 0.2594, 0.0808, 0.2516]], "relaxed_in": "r²SCAN", "starting_structure": "a calculated one from the Alexandria database"}, "ground_state": {"method": "r²SCAN", "program": "dft", "energy_above_hull_meV_per_atom": 30, "magnetic_order": "none"}, "notes_on_the_results": {"notes": ["Electrons: 0.51 mₑ along a, 4.66 along b and 60 along c, with a harmonic mean of 1.38. Their density-of-states mass, with all bands and valleys, is 2.48 mₑ. At the edge's own wavevector, the next band lies 0.17 eV higher. Among the states within 0.1 eV of the edge, that vertical distance falls to about 0.08 eV."]}, "run_times": {"this_property": ["r²SCAN single point with band energies, 7 runs (60 atoms, 12 k-points): from 16 s (bands at 1 k-point) to 14 min (bands at 320 k-points) on 16 vCPUs (Intel Xeon), summing to 34 min.", "BoltzTraP2, band interpolation and Boltzmann transport (60 atoms, 19 bands, 379 irreducible k-points): 9 s on 4 vCPUs (AMD EPYC).", "Together these used 9.2 vCPU-hours."]}}